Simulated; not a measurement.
{"formula": "VNi9Ga2", "space_group": "P4/mmm", "property": "relaxed structure and formation energy", "method": {"name": "r²SCAN", "program": "dft", "known_error": "On magnetic metals in our tests, it missed measured formation enthalpies by 0.08 eV per atom and volumes by 2% on average. Its competing phases and elements may have used any of our builds. Put on one zero, their energies agreed within 0.13 meV per atom in nine of ten, but about one magnetic run in fifty ended in another state."}, "notes": ["A learned potential took the relaxation's first steps, and DFT finished it. No distortion of lower symmetry was looked for, except any that an order of spins or orbitals brings, so the crystal may be unstable against one.", "The hull is built from a list of measured and predicted phases of these elements, in the same method. Most of those were relaxed by a learned potential and then loosely by DFT, which in a few left the potential's cell as it was.", "In our tests the cohesive energies of 22 transition metals missed by 0.4 eV per atom on average, and a compound carries its elements' errors in proportion.", "The states at the Fermi level are averaged over about 0.1 eV.", "A label such as Ni1 counts that element's sites, in the structure's order.", "The formation energy is relative to bcc V, ferromagnetic fcc Ni and α-Ga.", "Our list of phases has no other structure of this formula, so none was compared."], "caution": "Some of these results are doubtful; see the notes after them.", "structure": {"cell": {"a": 3.535, "c": 10.528}, "sites": [["V", "1a", 0, 0, 0], ["Ni", "1c", 0.5, 0.5, 0], ["Ni", "2e", 0, 0.5, 0.5], ["Ni", "2h", 0.5, 0.5, 0.3321], ["Ni", "4i", 0, 0.5, 0.1623], ["Ga", "2g", 0, 0, 0.3342]], "relaxed_in": "r²SCAN", "before_relaxation": {"source": "a calculated one, made by putting other elements into a structure from the Materials Project or the Crystallography Open Database and relaxing it with the learned potential PET-OMat", "space_group": "P4/mmm", "cell": {"a": 3.565, "c": 10.666}, "sites": [["V", "1a", 0, 0, 0], ["Ni", "1c", 0.5, 0.5, 0], ["Ni", "2e", 0, 0.5, 0.5], ["Ni", "2h", 0.5, 0.5, 0.3316], ["Ni", "4i", 0, 0.5, 0.1615], ["Ga", "2g", 0, 0, 0.3346]]}}, "values": {"formation_energy_eV_per_atom": -0.282, "energy_above_hull_meV_per_atom": 0, "cohesive_energy_eV_per_atom": 4.63, "band_gap_eV": 0.0, "states_at_fermi_level_per_eV_per_atom": 0.53, "unenhanced_sommerfeld_coefficient_mJ_per_K2_per_mol_of_atoms": 1.26, "density_g_per_cm3": 9.07, "volume_Å3_per_atom": 10.96, "magnetic_order": "ferrimagnetic", "kind_of_order_is_decided_in_this_method": false, "net_moment_μB_per_formula_unit": 0.83, "dimensions_of_bonding": 3, "is_polar": false, "nearest_neighbours_Å": {"Ni–Ni": 2.46, "V–Ni": 2.46, "Ni–Ga": 2.48}, "neighbours": {"V": "12 Ni (8 at 2.46 and 4 at 2.50 Å) [cuboctahedron]", "Ni1": "8 Ni at 2.46 Å and 4 V at 2.50 Å [cuboctahedron]", "Ni2": "4 Ga at 2.48 Å and 8 Ni at 2.50 Å [cuboctahedron]", "Ni3": "8 Ni (4 at 2.50 and 4 at 2.51 Å) and 4 Ga at 2.50 Å [cuboctahedron]", "Ni4": "2 V at 2.46 Å, 8 Ni (2 at 2.46, 4 at 2.50 and 2 at 2.51 Å) and 2 Ga at 2.53 Å [cuboctahedron]", "Ga": "12 Ni (4 at 2.48, 4 at 2.50 and 4 at 2.53 Å) [cuboctahedron]"}, "shortest_distances_of_other_pairs_Å": {"Ga–Ga": 3.49, "V–Ga": 3.52, "V–V": 3.54}, "lowest_mixture_of_other_formulas": [{"formula": "VNi12Ga3", "space_group": "P4/mmm", "share_of_atoms": 0.667, "formation_energy_eV_per_atom": -0.281, "structure_is_from": "Alexandria"}, {"formula": "VNi6Ga", "space_group": "P4/mmm", "share_of_atoms": 0.333, "formation_energy_eV_per_atom": -0.279, "structure_is_from": "the Materials Project"}], "energy_above_that_mixture_meV_per_atom": -1}, "notes_on_the_results": {"notes": ["The relaxed crystal is itself among the listed phases, one built by analogy with a form of VNi₉Al₂.", "The magnetic order is undecided, since the lowest states are too close to rank with confidence. DFT often gives a metal weak moments that the real one lacks, so this one's may not be real."]}, "run_times": {"relaxation_and_ground_state": ["The learned potential PET-OMat, first guess at the structure, which DFT may not use (12 atoms): 8 s on 4 vCPUs (AMD EPYC).", "r²SCAN single point, 9 runs (12 atoms): from 12 s (324 k-points, light settings) to 65 s (324 k-points, spin-polarised, light settings) on 4 vCPUs (AMD EPYC), summing to 4.1 min.", "r²SCAN single point, 10 runs (spin-polarised): from 14 s (12 atoms, 784 k-points) to 66 s (24 atoms, 200 k-points, light settings) on 16 vCPUs (AMD EPYC), summing to 6.2 min.", "r²SCAN relaxation (12 atoms, 288 k-points, spin-polarised, 6 steps): 15 s on 16 vCPUs (AMD EPYC).", "r²SCAN single point with band energies (12 atoms, 784 k-points, bands at 164 k-points, spin-polarised): 29 s on 16 vCPUs (AMD EPYC).", "Together these used 2.1 vCPU-hours."]}}